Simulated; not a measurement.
{"formula": "HfO2", "space_group": "Pca2_1", "property": "a dopant's or impurity's charge states, levels and formation energy", "of": {"defect": "Br on O's site", "site": ["O", "4a", 0.1329, 0.4299, 0.3604]}, "series": ["Guests on O's site in HfO2 (Pca2_1)", "Br on O's site in different crystals"], "results": {"r²SCAN": {"method": {"name": "r²SCAN supercell at one k-point, searched from several starting structures in PBEsol, corrected for its size, and set against HSE06's band edges, with the energies of the states that are stable or nearly so from a larger supercell of 192 atoms", "program": "VASP 6.6.1 for the supercells and the alignment of the band edges, and our DFT code for the host's permittivities, gap in HSE06 and competing phases, with our own scripts for the search, the relaxations and the size correction", "known_error": "As it's run here, 16 levels of single donors were 0.12 eV from measured ones on average, or 39% of their mean depth. It gave no value for 4 more, which may be the harder ones. The tests of the method as it's run here weren't blind: the calculation, and our rules for which values count, were refined after results on those cases had been seen, though nothing was fitted to them. With earlier builds and no larger supercell, a blind test missed our pass mark on 20 donors, whose depths were 0.15 eV from measured ones on average (75% of the mean depth). Formation energies were checked only for 8 interstitial 3d metals in Si, and were 0.43 eV (16%) from measured ones on average, and mostly too low.", "formation_energies": "They are VASP's, all lowered by 0.06 eV, which is our DFT code's difference from it on single points at a charge of +1, each with its own elements. That is because VASP's PAW files here are lighter."}, "values": {"host_band_gap_in_HSE06_eV": 6.08, "stable_charges": [1], "further_charges_may_be_stable": true, "transition_levels": [], "formation_energy_with_fermi_level_at_valence_band_top_eV": {"+1": -0.35}, "formation_energy_with_fermi_level_in_mid_gap_eV": 2.69, "growth_for_these_energies": {"favours_the_defect": "most", "chemical_potentials_from_elements_at_0_K_eV": {"Br": -1.93, "O": -5.54}, "in_equilibrium_with": ["solid HfBr (structure by analogy)", "solid HfBr₄ (structure by analogy)"]}}, "bader_charges": {"method": "Bader's partition of r²SCAN's density in our DFT code, on VASP's structures and spins, in units of e. They are usually much smaller than formal charges.", "by_the_cell's_charge": {"+1": {"guest": -0.58, "atom_that_it_replaces": -1.36, "nearest_neighbours": [{"element": "Hf", "count": 3, "mean_charge": 2.65, "in_the_perfect_crystal": 2.74}, {"element": "O", "count": 6, "mean_charge": -1.36, "in_the_perfect_crystal": -1.37}]}, "−1": {"guest": -0.61, "atom_that_it_replaces": -1.36, "nearest_neighbours": [{"element": "Hf", "count": 3, "mean_charge": 2.53, "in_the_perfect_crystal": 2.74}, {"element": "O", "count": 7, "mean_charge": -1.37, "in_the_perfect_crystal": -1.37}]}, "−2": {"guest": -0.63, "atom_that_it_replaces": -1.36, "nearest_neighbours": [{"element": "Hf", "count": 3, "mean_charge": 2.45, "in_the_perfect_crystal": 2.74}, {"element": "O", "count": 7, "mean_charge": -1.37, "in_the_perfect_crystal": -1.37}]}, "−3": {"guest": -0.62, "atom_that_it_replaces": -1.36, "nearest_neighbours": [{"element": "Hf", "count": 3, "mean_charge": 2.34, "in_the_perfect_crystal": 2.74}, {"element": "O", "count": 7, "mean_charge": -1.37, "in_the_perfect_crystal": -1.37}]}, "−4": {"guest": -0.65, "atom_that_it_replaces": -1.36, "nearest_neighbours": [{"element": "Hf", "count": 3, "mean_charge": 2.26, "in_the_perfect_crystal": 2.74}, {"element": "O", "count": 7, "mean_charge": -1.38, "in_the_perfect_crystal": -1.37}]}, "−5": {"guest": -0.68, "atom_that_it_replaces": -1.36, "nearest_neighbours": [{"element": "Hf", "count": 3, "mean_charge": 2.22, "in_the_perfect_crystal": 2.74}, {"element": "O", "count": 8, "mean_charge": -1.38, "in_the_perfect_crystal": -1.37}]}}}, "second_code": {"method": "Our DFT code repeated the stable states in r²SCAN as single points on VASP's structures and spins, with its own PAW files and its own energies of the elements. It then searched each for a lower electronic state, with the spin free and the atoms held. The structures, the band edges, any change in a larger supercell and any hydrogen-like estimate are taken from the first calculation, so those aren't checked.", "formation_energy_from_the_elements_in_mid_gap": {"VASP_eV": 6.37, "dft_eV": 6.3, "difference_as_percent": -1.0}, "search_by_charge": {"+1": "It found no state more than 0.05 eV lower.", "−1": "It found no state more than 0.05 eV lower.", "−2": "It found no state more than 0.05 eV lower.", "−3": "It found no state more than 0.05 eV lower.", "−4": "It found no state more than 0.05 eV lower.", "−5": "It found no state more than 0.05 eV lower."}}}, "HSE06": {"method": {"name": "HSE06 supercell at one k-point, with the atoms relaxed from where r²SCAN left them after a search in PBEsol, and corrected for its size, with r²SCAN's changes of energy in a larger supercell of 192 atoms", "program": "Our DFT code, after the semilocal runs in VASP 6.6.1, with our own scripts for the search, the relaxations and the size correction", "known_error": "As it's run here, 19 levels of single donors were 0.10 eV from measured ones on average, or 32% of their mean depth. It gave no value for 1 more, which may be the harder ones. The tests of the method as it's run here weren't blind: the calculation, and our rules for which values count, were refined after results on those cases had been seen, though nothing was fitted to them. With an earlier build of VASP, no larger supercell and the atoms held, a blind test missed our pass mark on 20 donors, whose depths were 0.13 eV from measured ones on average (59% of the mean depth)."}, "values": {"host_band_gap_eV": 6.09, "stable_charges": null, "transition_levels": [{"charges": "+1/-1", "above_valence_band_eV": null, "below_conduction_band_eV": null}]}, "second_code": {"method": "For a random sample, VASP repeated this study in HSE06 with its own PAW files, from the same structures of r²SCAN's, which it relaxed. It shares the host's gap, the step from the supercell's k-point to the valence-band top, the permittivity and r²SCAN's changes in a larger supercell. It tried only the spins that r²SCAN had, and made no search for a lower state.", "formation_energy_from_the_elements_in_mid_gap": {"dft_eV": 6.11, "VASP_eV": 6.11, "difference_as_percent": 0.0}}}, "DD-RSH-CAM": {"method": {"name": "DD-RSH-CAM supercell at one k-point, with the atoms relaxed from where r²SCAN left them after a search in PBEsol, and corrected for its size, with r²SCAN's changes of energy in a larger supercell of 192 atoms", "program": "Our DFT code, after the semilocal runs in VASP 6.6.1, with our own scripts for the search, the relaxations and the size correction", "known_error": "As it's run here, 20 levels of single donors were 0.15 eV from measured ones on average, or 50% of their mean depth, and mostly too deep. The tests of the method as it's run here weren't blind: the calculation, and our rules for which values count, were refined after results on those cases had been seen, though nothing was fitted to them. With an earlier build of VASP, no larger supercell and the atoms held, a blind test missed our pass mark on 17 donors, whose depths were 0.19 eV from measured ones on average (79% of the mean depth)."}, "values": {"host_band_gap_eV": 7.12, "stable_charges": null, "transition_levels": [{"charges": "+1/-1", "above_valence_band_eV": null, "below_conduction_band_eV": null}]}, "second_code": {"method": "For a random sample, VASP repeated this study in DD-RSH-CAM with its own PAW files, from the same structures of r²SCAN's, which it relaxed. It shares the host's gap, the step from the supercell's k-point to the valence-band top, the permittivity and r²SCAN's changes in a larger supercell. It tried only the spins that r²SCAN had, and made no search for a lower state."}}}, "formation_energy_from_the_elements_in_mid_gap": {"about": "The guest comes from its element at 0 K, and any atom that it replaces returns to its own, so no compound limits their chemical potentials. The Fermi level is in the middle of HSE06's gap, and each method has its own lowest charge there. The elements have r²SCAN's structures and magnetic orders in each method, but for weak moments and moves worth under 0.05 eV, and any change that r²SCAN found in a larger supercell is added in each. Unless it's noted otherwise, the r²SCAN and rev-vdW-DF2 values are VASP's, shifted by our DFT code's difference from it on single points in r²SCAN. The HSE06 value comes from the same code and supercells as its levels, with no dispersion forces. The rev-vdW-DF2 value comes from single points in VASP on r²SCAN's structures and spins, at each charge within 0.5 eV of the lowest in r²SCAN. HSE06's and rev-vdW-DF2's formation energies haven't been checked against measurements.", "r²SCAN": {"program": "VASP, shifted towards our DFT code", "charge": 1, "energy_eV": 6.3}, "HSE06": {"program": "our DFT code", "charge": 1, "energy_eV": 6.11, "by_charge_with_fermi_level_at_valence_band_top_eV": {"+1": 3.07}}, "rev-vdW-DF2": {"program": "VASP, shifted towards our DFT code", "charge": 1, "energy_eV": 6.26}, "agreement": {"on_the_sign": "they agree", "spread_eV": 0.19, "spread_as_percent_of_the_mean_size": 3}}, "explaining_quantities": {"about": "These are for the first supercell, and the charges that came out stable, except those whose energy is only an estimate. Each functional relaxes from the last one's structure, and stops once it's predicted to gain under 8 meV more (16 in r²SCAN, after its first step), so distances may be a few hundredths of an Å off its own minimum, or still the last one's. One k-point can split bonds that should be equal, by as much as 6% for a soft centre in a narrow gap, and so a splitting of that size doesn't show a real distortion. A guest's move off its site may be false too. Orbitals are Kohn–Sham ones at the supercell's one k-point, which misses the band edges, and count from that functional's own valence-band top with no correction for the cell's charge, so they aren't transition levels. The nearest atoms needn't all be bonded.", "host_band_edges_on_r²SCAN's_structure_with_the_mean_potentials_aligned": {"r²SCAN": {"valence_band_top_eV": 0.0, "conduction_band_bottom_eV": 4.9}, "HSE06": {"valence_band_top_eV": -0.73, "conduction_band_bottom_eV": 5.36}}, "host_static_permittivity_in_r²SCAN_principal_values": [19.2, 23.7], "r²SCAN": {"moments_and_shares": "within VASP's atomic spheres", "nearest_atoms_of_the_replaced_atom_Å": {"Hf": [2.03, 2.13, 2.14], "O": [2.53]}, "by_charge": {"+1": {"nearest_atoms_Å": {"Hf": [2.43, 2.5, 2.57], "O": [2.6, 2.67, 2.74, 2.81, 2.82, 2.91, 2.97, 2.98]}, "guest_off_its_site_Å": 0.32, "largest_move_of_a_host_atom_Å": 0.49, "the_cell's_moment_μB": 0, "highest_filled_orbital": {"eV": 0.01, "percent_on_the_guest": 16}, "lowest_empty_orbital": {"eV": 4.84, "percent_on_the_guest": 2}}, "-1": {"is_settled": false, "nearest_atoms_Å": {"Hf": [2.46, 2.54, 2.59], "O": [2.66, 2.68, 2.78, 2.85, 2.85, 2.87, 2.99, 3.04]}, "guest_off_its_site_Å": 0.3, "largest_move_of_a_host_atom_Å": 0.68, "the_cell's_moment_μB": 0, "highest_filled_orbital": {"eV": 3.34, "percent_on_the_guest": 1}, "lowest_empty_orbital": {"eV": 4.79, "percent_on_the_guest": 1}}, "-2": {"is_settled": false, "nearest_atoms_Å": {"Hf": [2.48, 2.54, 2.58], "O": [2.67, 2.7, 2.79, 2.86, 2.87, 2.87, 2.98, 3.06, 3.07]}, "guest_off_its_site_Å": 0.28, "largest_move_of_a_host_atom_Å": 0.69, "the_cell's_moment_μB": 1, "moment_on_the_guest_μB": 0.0, "highest_filled_orbital": {"eV": 4.32, "percent_on_the_guest": 1}, "lowest_empty_orbital": {"eV": 4.83, "percent_on_the_guest": 0}}, "-3": {"is_settled": false, "nearest_atoms_Å": {"Hf": [2.47, 2.54, 2.62], "O": [2.66, 2.66, 2.79, 2.87, 2.88, 2.9, 2.97, 3.04, 3.05]}, "guest_off_its_site_Å": 0.3, "largest_move_of_a_host_atom_Å": 0.63, "the_cell's_moment_μB": 0, "highest_filled_orbital": {"percent_on_the_guest": 1}, "lowest_empty_orbital": {"eV": 4.77, "percent_on_the_guest": 1}}, "-4": {"is_settled": false, "nearest_atoms_Å": {"Hf": [2.47, 2.55, 2.63], "O": [2.67, 2.69, 2.81, 2.87, 2.89, 2.92, 2.97, 3.03, 3.05]}, "guest_off_its_site_Å": 0.28, "largest_move_of_a_host_atom_Å": 0.64, "the_cell's_moment_μB": 1, "moment_on_the_guest_μB": 0.0, "highest_filled_orbital": {"eV": 4.25, "percent_on_the_guest": 1}, "lowest_empty_orbital": {"eV": 4.84, "percent_on_the_guest": 1}}, "-5": {"is_settled": false, "nearest_atoms_Å": {"Hf": [2.45, 2.57, 2.62], "O": [2.68, 2.68, 2.81, 2.86, 2.92, 2.95, 2.97, 2.97]}, "guest_off_its_site_Å": 0.23, "largest_move_of_a_host_atom_Å": 0.66, "the_cell's_moment_μB": 0, "highest_filled_orbital": {"eV": 4.11, "percent_on_the_guest": 1}, "lowest_empty_orbital": {"eV": 4.91, "percent_on_the_guest": 0}}}}, "HSE06": {"moments_and_shares": "Hirshfeld's and Voronoi's, in our DFT code", "nearest_atoms_of_the_replaced_atom_Å": {"Hf": [2.03, 2.13, 2.14], "O": [2.52]}, "by_charge": {"+1": {"is_settled": false, "nearest_atoms_Å": {"Hf": [2.43, 2.5, 2.57], "O": [2.59, 2.66, 2.73, 2.8, 2.81, 2.92, 2.97, 2.98]}, "guest_off_its_site_Å": 0.34, "largest_move_of_a_host_atom_Å": 0.49, "the_cell's_moment_μB": 0, "highest_filled_orbital": {"eV": 0.09, "percent_on_the_guest": 20}, "lowest_empty_orbital": {"eV": 6.0, "percent_on_the_guest": 3}}, "-1": {"is_settled": false, "nearest_atoms_Å": {"Hf": [2.46, 2.54, 2.59], "O": [2.65, 2.67, 2.77, 2.82, 2.84, 2.88, 2.99, 3.02]}, "guest_off_its_site_Å": 0.32, "largest_move_of_a_host_atom_Å": 0.69, "the_cell's_moment_μB": 0, "highest_filled_orbital": {"eV": 3.86, "percent_on_the_guest": 1}, "lowest_empty_orbital": {"eV": 5.96, "percent_on_the_guest": 3}}, "-2": {"is_settled": false, "nearest_atoms_Å": {"Hf": [2.48, 2.55, 2.59], "O": [2.67, 2.69, 2.79, 2.86, 2.86, 2.87, 2.99, 3.06, 3.08]}, "guest_off_its_site_Å": 0.3, "largest_move_of_a_host_atom_Å": 0.7, "the_cell's_moment_μB": 1, "moment_on_the_guest_μB": 0.03, "highest_filled_orbital": {"eV": 4.79, "percent_on_the_guest": 3}, "lowest_empty_orbital": {"eV": 6.05, "percent_on_the_guest": 1}}, "-3": {"is_settled": false, "nearest_atoms_Å": {"Hf": [2.48, 2.54, 2.63], "O": [2.65, 2.65, 2.78, 2.87, 2.88, 2.89, 2.98, 3.03, 3.04]}, "guest_off_its_site_Å": 0.32, "largest_move_of_a_host_atom_Å": 0.64, "the_cell's_moment_μB": 0, "highest_filled_orbital": {"eV": 4.1, "percent_on_the_guest": 1}, "lowest_empty_orbital": {"eV": 5.92, "percent_on_the_guest": 3}}, "-4": {"is_settled": false, "nearest_atoms_Å": {"Hf": [2.49, 2.55, 2.64], "O": [2.67, 2.67, 2.8, 2.87, 2.88, 2.91, 2.98, 3.03, 3.04]}, "guest_off_its_site_Å": 0.3, "largest_move_of_a_host_atom_Å": 0.64, "the_cell's_moment_μB": 1, "moment_on_the_guest_μB": 0.03, "highest_filled_orbital": {"eV": 4.75, "percent_on_the_guest": 2}, "lowest_empty_orbital": {"eV": 6.04, "percent_on_the_guest": 2}}, "-5": {"is_settled": false, "nearest_atoms_Å": {"Hf": [2.47, 2.56, 2.63], "O": [2.67, 2.68, 2.8, 2.86, 2.91, 2.97, 2.97, 2.98]}, "guest_off_its_site_Å": 0.24, "largest_move_of_a_host_atom_Å": 0.68, "the_cell's_moment_μB": 0, "highest_filled_orbital": {"eV": 4.61, "percent_on_the_guest": 3}, "lowest_empty_orbital": {"eV": 6.06, "percent_on_the_guest": 0}}}}, "DD-RSH-CAM": {"moments_and_shares": "Hirshfeld's and Voronoi's, in our DFT code", "nearest_atoms_of_the_replaced_atom_Å": {"Hf": [2.03, 2.12, 2.14], "O": [2.52]}, "by_charge": {"+1": {"is_settled": false, "nearest_atoms_Å": {"Hf": [2.43, 2.51, 2.56], "O": [2.59, 2.66, 2.73, 2.8, 2.81, 2.93, 2.97, 2.99]}, "guest_off_its_site_Å": 0.35, "largest_move_of_a_host_atom_Å": 0.49, "the_cell's_moment_μB": 0, "highest_filled_orbital": {"eV": 0.13, "percent_on_the_guest": 24}, "lowest_empty_orbital": {"eV": 7.01, "percent_on_the_guest": 4}}, "-1": {"is_settled": false, "nearest_atoms_Å": {"Hf": [2.47, 2.54, 2.59], "O": [2.64, 2.67, 2.77, 2.83, 2.84, 2.88, 3.0, 3.02, 3.09]}, "guest_off_its_site_Å": 0.32, "largest_move_of_a_host_atom_Å": 0.68, "the_cell's_moment_μB": 0, "highest_filled_orbital": {"eV": 4.24, "percent_on_the_guest": 1}, "lowest_empty_orbital": {"eV": 6.98, "percent_on_the_guest": 3}}, "-2": {"is_settled": false, "nearest_atoms_Å": {"Hf": [2.49, 2.55, 2.59], "O": [2.67, 2.69, 2.8, 2.86, 2.86, 2.86, 2.99, 3.06, 3.07]}, "guest_off_its_site_Å": 0.3, "largest_move_of_a_host_atom_Å": 0.69, "the_cell's_moment_μB": 1, "moment_on_the_guest_μB": 0.03, "highest_filled_orbital": {"eV": 5.14, "percent_on_the_guest": 3}, "lowest_empty_orbital": {"eV": 7.09, "percent_on_the_guest": 1}}, "-3": {"is_settled": false, "nearest_atoms_Å": {"Hf": [2.48, 2.55, 2.63], "O": [2.64, 2.65, 2.78, 2.86, 2.89, 2.89, 2.99, 3.03, 3.04]}, "guest_off_its_site_Å": 0.32, "largest_move_of_a_host_atom_Å": 0.63, "the_cell's_moment_μB": 0, "highest_filled_orbital": {"eV": 4.48, "percent_on_the_guest": 1}, "lowest_empty_orbital": {"eV": 6.95, "percent_on_the_guest": 3}}, "-4": {"is_settled": false, "nearest_atoms_Å": {"Hf": [2.48, 2.56, 2.64], "O": [2.67, 2.67, 2.81, 2.87, 2.88, 2.91, 2.99, 3.03, 3.05]}, "guest_off_its_site_Å": 0.31, "largest_move_of_a_host_atom_Å": 0.63, "the_cell's_moment_μB": 1, "moment_on_the_guest_μB": 0.03, "highest_filled_orbital": {"eV": 5.1, "percent_on_the_guest": 3}, "lowest_empty_orbital": {"eV": 7.07, "percent_on_the_guest": 2}}, "-5": {"is_settled": false, "nearest_atoms_Å": {"Hf": [2.47, 2.57, 2.63], "O": [2.66, 2.68, 2.81, 2.86, 2.9, 2.97, 2.97, 2.99]}, "guest_off_its_site_Å": 0.24, "largest_move_of_a_host_atom_Å": 0.67, "the_cell's_moment_μB": 0, "highest_filled_orbital": {"eV": 5.01, "percent_on_the_guest": 3}, "lowest_empty_orbital": {"eV": 7.08, "percent_on_the_guest": 1}}}}}, "structure": {"host": {"relaxed_in": "r²SCAN", "relaxed_by": "our DFT code", "cell": {"a": 5.246, "b": 5.03, "c": 5.059}, "sites": [["Hf", "4a", 0.0325, 0.2329, 0], ["O", "4a", 0.1329, 0.4299, 0.3604], ["O", "4a", 0.2322, 0.9611, 0.75]], "starting_structure": "a calculated one from the Materials Project"}, "defect_in_r²SCAN": {"supercell_vectors_Å": [[10.492, 0.0, 0.0], [5.246, -10.06, 0.0], [5.246, 0.0, -10.118]], "the_16_nearest_atoms_from_the_guest_by_charge_Å": {"+1": [["Hf", -0.86, 2.2, 0.58], ["Hf", 2.2, -1.07, 0.51], ["Hf", -0.39, -1.06, -2.31], ["O", 0.94, -2.26, -0.86], ["O", -2.51, 0.91, -0.18], ["O", -1.73, -1.93, -0.89], ["O", 1.5, 0.02, 2.37], ["O", -1.21, 0.9, 2.39], ["O", 2.81, 0.71, -0.26], ["O", 0.83, 2.74, -0.78], ["O", 0.79, -2.32, 1.7], ["O", 1.37, 0.03, -2.78], ["Hf", -0.31, -0.87, 2.97], ["O", -1.25, 0.72, -2.78], ["O", -1.88, -1.86, 1.69], ["Hf", -0.68, -3.23, 0.45]], "-1, not settled": [["Hf", -0.8, 2.25, 0.59], ["Hf", 2.2, -1.16, 0.51], ["Hf", -0.44, -1.15, -2.28], ["O", 0.96, -2.33, -0.85], ["O", -2.52, 0.88, -0.19], ["O", -1.69, -2.03, -0.86], ["O", -1.22, 0.81, 2.44], ["O", 1.52, -0.11, 2.41], ["O", 2.79, 0.63, -0.27], ["O", 0.79, 2.76, -0.81], ["O", 0.78, -2.39, 1.71], ["O", 1.34, -0.04, -2.77], ["O", -1.27, 0.64, -2.78], ["Hf", -0.31, -0.92, 2.98], ["O", -1.88, -1.9, 1.71], ["O", 0.81, 2.53, 1.85]], "-2, not settled": [["Hf", -0.81, 2.25, 0.64], ["Hf", 2.18, -1.19, 0.53], ["Hf", -0.44, -1.2, -2.25], ["O", 0.95, -2.36, -0.82], ["O", -2.55, 0.85, -0.15], ["O", -1.69, -2.07, -0.83], ["O", 2.79, 0.6, -0.23], ["O", 1.51, -0.14, 2.43], ["O", -1.23, 0.8, 2.47], ["O", 0.81, 2.75, -0.79], ["O", 1.34, -0.08, -2.75], ["O", 0.77, -2.41, 1.74], ["O", -1.28, 0.58, -2.78], ["Hf", -0.32, -0.95, 3.0], ["O", -1.88, -1.92, 1.74], ["O", 0.87, 2.5, 1.84]], "-3, not settled": [["Hf", -0.82, 2.23, 0.67], ["Hf", 2.21, -1.14, 0.53], ["Hf", -0.37, -1.13, -2.33], ["O", 1.0, -2.34, -0.78], ["O", -2.5, 0.89, -0.2], ["O", -1.69, -2.05, -0.86], ["O", 1.53, -0.1, 2.43], ["O", 2.79, 0.64, -0.26], ["O", -1.23, 0.8, 2.5], ["O", 0.8, 2.76, -0.77], ["O", 1.39, 0.0, -2.7], ["O", 0.79, -2.37, 1.74], ["O", -1.27, 0.69, -2.69], ["Hf", -0.3, -0.92, 3.0], ["O", -1.86, -1.91, 1.7], ["O", 0.8, 2.52, 1.9]], "-4, not settled": [["Hf", -0.82, 2.21, 0.73], ["Hf", 2.2, -1.18, 0.55], ["Hf", -0.36, -1.19, -2.31], ["O", -2.53, 0.84, -0.18], ["O", 1.0, -2.37, -0.77], ["O", -1.67, -2.1, -0.84], ["O", 2.79, 0.6, -0.24], ["O", 1.53, -0.14, 2.45], ["O", -1.24, 0.78, 2.52], ["O", 0.82, 2.74, -0.77], ["O", 1.39, -0.05, -2.69], ["O", -1.27, 0.63, -2.7], ["O", 0.78, -2.41, 1.76], ["Hf", -0.3, -0.96, 3.02], ["O", -1.86, -1.94, 1.71], ["O", 0.9, 2.49, 1.87]], "-5, not settled": [["Hf", -0.84, 2.21, 0.65], ["Hf", 2.18, -1.21, 0.62], ["Hf", -0.36, -1.28, -2.26], ["O", -2.55, 0.82, -0.03], ["O", 0.97, -2.41, -0.67], ["O", -1.7, -2.12, -0.75], ["O", 2.8, 0.58, -0.15], ["O", 1.51, -0.15, 2.49], ["O", -1.21, 0.74, 2.59], ["O", 0.89, 2.75, -0.66], ["O", 1.39, -0.11, -2.63], ["O", -1.29, 0.47, -2.81], ["O", 0.78, -2.44, 1.86], ["O", -1.85, -1.95, 1.81], ["O", 0.84, 2.48, 1.94], ["Hf", -0.3, -0.98, 3.12]]}}}, "notes": {"on all the methods": ["Charges from +1 to −5 were calculated, in a supercell of 96 atoms whose images lie 10.5 Å apart. There, at one mean-value k-point, away from Γ, VASP relaxed 162 defect structures with PBEsol, and then, with r²SCAN, the best at each charge that the defect held. A relaxation stops, often at its first step in the second functional, once it is predicted to gain under 4 meV more in the first or 8 meV in the second (16 after its first step), and that gain is counted. One that runs out of steps may have up to 50 meV left. The size correction (after Kumagai and Oba) uses a static permittivity of 19 to 24 by axis. Of the structures in PBEsol, 76 began from random distortions on the reported site, at charges of +1, 0, −1, −2, −3, −4 and −5. Where PBEsol left other forms near the best there, the lowest few were relaxed in r²SCAN too. That stage found no clearly lower state that is counted. Each of two sites of O had its own search through the charges. The numbers here are for the site O1, on which the defect costs least in r²SCAN, to within 0.05 eV, at a charge of −1.", "The levels on the other site are only for information, and are from r²SCAN's energies in the first supercell, counted from HSE06's valence-band top. On O2 it costs 0.85 eV more in mid-gap, and has (+1/0) at 4.91 eV; (0/−1) at 4.98 eV; (−1/−3) at 5.30 eV; (−3/−5) at 5.60 eV.", "Only the nearest neighbours are listed, so longer bonds may be left out.", "An element's sites are numbered in the order in which the structure lists them.", "Every value leaves out spin–orbit coupling, which in r²SCAN narrows the host's gap by 0.05 eV (1%).", "The host was relaxed with its symmetry kept. On a coarser k-mesh that both codes took, VASP's gap with the supercell's PAW files differs from our DFT code's in HSE06 by −0.092 eV (−1.5%), and in DD-RSH-CAM by −0.169 eV (−2.4%). The conduction-band bottom is set by our DFT code's gap, so depths below it from VASP's cells would change by as much against VASP's own.", "DD-RSH-CAM's share of exact exchange comes from the electronic permittivity in r²SCAN, and wasn't made self-consistent. Fitted to the screening in the random-phase approximation on r²SCAN's bands, its inverse range is 1.53 Å⁻¹.", "The search can still miss a lower structure. In 91 settled defects of a random sample, twelve further random starting structures at each charge that they held lowered the least energy at some Fermi level by over 0.1 eV in 11, in r²SCAN's first supercell. The median of those falls was 0.4 eV (17% of the gap), and the largest 1.9 eV. Counting unstable charges too, 27 of 424 states fell by over 0.1 eV. This record's values include no such further random structures.", "To scale any error here, 0.1 eV is 1.6% of this crystal's gap in HSE06. The tests and other runs of ours that the methods' notes cite mostly used earlier builds of the programs."], "on r²SCAN": ["Aligned by the mean electrostatic potential, HSE06's valence-band top lies 0.73 eV below r²SCAN's, and its conduction-band bottom 0.46 eV above r²SCAN's, whose gap is 4.90 eV with the supercell's settings. Unless it is said below, a deep level stays put while those edges move, so its depth changes by that edge's shift.", "With r²SCAN, VASP also relaxed the states that are stable or nearly so in a larger supercell, of 192 atoms whose images lie 14.3 Å apart, and corrected them likewise. That changed their energies by +0.03 eV at +1, +0.01 eV at 0, −0.02 eV at 0 with the electron trapped, +0.16 eV at −1, +0.10 eV at −2, +0.29 eV at −3, +0.23 eV at −4 and +0.23 eV at −5. The results include those changes, while the structures and the relaxation that follows a capture are the first cell's. Any other charge takes the change of the nearest one that was repeated without a trapped carrier. Counting from the valence-band top, the first cell alone gave (+1/−1) at 5.09 eV; (−1/−3) at 5.46 eV; (−3/−4) at 5.72 eV; (−4/−5) at 5.86 eV. Not all of that is settled. A still larger cell might move (−2/−3) by up to as much again, either way.", "It isn't clear whether one of its orbitals shifts with a band edge from r²SCAN to HSE06, which leaves its level (−1/−2), its level (−2/−3), its level (−3/−4) and its level (−4/−5) unsettled.", "At a charge of +1, it has 3 Hf at 2.43 to 2.57 Å and 6 O at 2.60 to 2.91 Å, where O had 3 Hf at 2.03 to 2.14 Å and 6 O at 2.52 to 2.97 Å, and lies 0.3 Å off the site. At a charge of −1, it has 3 Hf at 2.46 to 2.59 Å and 7 O at 2.66 to 2.99 Å, where O had 3 Hf at 2.03 to 2.14 Å and 7 O at 2.52 to 2.97 Å, and lies 0.3 Å off the site. At a charge of −2, with one unpaired electron and 45% of the atoms' spin on one Hf, it has 3 Hf at 2.48 to 2.58 Å and 7 O at 2.67 to 2.98 Å, where O had 3 Hf at 2.03 to 2.14 Å and 7 O at 2.52 to 2.97 Å, and lies 0.3 Å off the site. At a charge of −3, it has 3 Hf at 2.47 to 2.62 Å and 7 O at 2.66 to 2.97 Å, where O had 3 Hf at 2.03 to 2.14 Å and 7 O at 2.52 to 2.97 Å, and lies 0.3 Å off the site. At a charge of −4, with one unpaired electron and 66% of the atoms' spin on two Hf, it has 3 Hf at 2.47 to 2.63 Å and 7 O at 2.67 to 2.97 Å, where O had 3 Hf at 2.03 to 2.14 Å and 7 O at 2.52 to 2.97 Å, and lies 0.3 Å off the site.", "The following capture's numbers are only for information, and aren't settled, since the energy of one of its two charges isn't. At a charge of 0 the defect can capture a hole from the valence-band top, which frees 5.19 eV. The atoms then move, by 2.6 amu^½ Å in mass-weighted distance, and give 0.90 eV to phonons, so the emission peaks at 4.29 eV. Of that relaxation, 0.27 eV is the correction for the cell's size, mostly for the ions' polarisation beyond it. The motion and its forces are only those within the cell. By the forces that set off that motion, the phonons' mean energy is 61 meV, and so the Huang–Rhys factor is 15. That makes the band 0.55 eV wide at half its height in the cold, and 0.60 eV at 300 K. The two states' parabolas cross 5.1 eV up, which is the classical barrier to capture without light. Any error in HSE06's gap passes into these energies. This capture is at the level (+1/0), 5.19 eV above the valence-band top and 0.89 eV below the conduction-band bottom. That isn't among the levels above, since the state at a charge of 0 misses being stable by 0.03 eV where it comes nearest. In that state the electron traps itself. 42% of its orbital is on one Hf, with 24% in all on two more Hf nearby. The first Hf's 6 bonds to O, of 1.99 to 2.25 Å, change by between −0.08 and +0.18 Å, and its bond to Br, of 2.43 Å, hardly changes.", "At a charge of −5 the correction for the cell's size is 0.8 eV. It takes the charge as a point, and hasn't been tested here at so high a charge, so what rests on that state is less sure than usual.", "At a charge of −1, but for the move of the conduction-band bottom to HSE06's, electrons are bound hardly more deeply than in the perfect crystal, if at all, and may lie on the host. So that charge isn't counted. A charge more negative than −1 would be unusual for this defect, and isn't counted. Its last electrons may be trapped on the host's atoms beside it. Whether a charge more negative than +1 is stable isn't known, since that turns on an energy that this method can't give.", "These numbers aren't settled, and are only for information. With the Fermi level at the valence-band top, the formation energy came out at 4.84 eV at a charge of 0, 9.96 eV at −1, 15.40 eV at −2, 21.00 eV at −3, 26.67 eV at −4 and 32.52 eV at −5. Counted from the valence-band top, the runs put the level (+1/−1) at 5.15 eV, the level (−1/−2) at 5.44 eV, the level (−2/−3) at 5.60 eV, the level (−3/−4) at 5.67 eV and the level (−4/−5) at 5.86 eV.", "Br₂ and O₂ are taken as no richer than at 1000 K and 1 bar, and all else is at 0 K. With the Fermi level less than 0.35 eV above the valence-band top its energy is below zero, so it would form until it had pushed the Fermi level back.", "The supercell's shape and volume were held, and the strain around this Br reaches its images, so the formation energies may be too high or too low.", "HSE06 often makes so wide a gap too narrow, by a few tenths of an eV or, in the widest, by over 2 eV, so levels may lie further from one edge or both than is given, and one just inside the true gap may be missed. The edges' error also passes into the formation energies of charged states, and of those with a shallow or localised carrier.", "The chemical potentials rest on energies at 0 K in r²SCAN, by our DFT code, of the elements, the host and any competing phases, each relaxed within its symmetry and searched for lower magnetic states in small cells. Those phases were picked from lists of known and predicted crystals by earlier calculations and learned potentials' estimates, so one may have been missed. Unmeasured cells that seem to be only the host with a little of the guest weren't counted.", "The potentials depend on a compound of which our lists have no measured structure. If it isn't really so stable, the defect would usually cost less.", "Between the charges +1 and −1 this Br's Bader charge changes by only 0.03 e, so the carriers that make that difference probably lie mostly on the host's atoms.", "Between the charges −1 and −2 this Br's Bader charge changes by only 0.02 e, so the carriers that make that difference probably lie mostly on the host's atoms.", "Between the charges −2 and −3 this Br's Bader charge changes by only 0.01 e, so the carriers that make that difference probably lie mostly on the host's atoms.", "Between the charges −3 and −4 this Br's Bader charge changes by only 0.03 e, so the carriers that make that difference probably lie mostly on the host's atoms.", "Between the charges −4 and −5 this Br's Bader charge changes by only 0.03 e, so the carriers that make that difference probably lie mostly on the host's atoms."], "on HSE06": ["Our DFT code then relaxed the perfect cell and eight of the defect's structures in HSE06, on the same lattice. The perfect cell's atoms moved by up to 0.01 Å, which gained 0.01 eV, and the defect's structures were given the same moves beforehand. The valence-band top and the gap of 6.09 eV are HSE06's by our DFT code for the crystal's own cell, whose atoms were relaxed likewise, but on a k-mesh and with its symmetry kept. That widened the gap by 0.01 eV.", "The study in r²SCAN has these doubts. At a charge of −1, but for the move of the conduction-band bottom to HSE06's, electrons are bound hardly more deeply than in the perfect crystal, if at all, and may lie on the host. So that charge isn't counted. A charge more negative than −1 would be unusual for this defect, and isn't counted. Its last electrons may be trapped on the host's atoms beside it. Whether a charge more negative than +1 is stable isn't known, since that turns on an energy that this method can't give. The hybrid started only from its structures, so a level beside a charge of −1 and −2 isn't settled here either.", "At each structure's end our DFT code searched for a lower electronic state, with the net spin free. The atoms were held in that search, so it can miss a state that is lower only once they have moved. For the states that count it found none more than 0.03 eV lower.", "With r²SCAN, VASP also relaxed the states that are stable or nearly so in a larger supercell, of 192 atoms whose images lie 14.3 Å apart, and corrected them likewise. That changed their energies by +0.03 eV at +1, −0.02 eV at 0, +0.16 eV at −1, +0.10 eV at −2, +0.29 eV at −3, +0.23 eV at −4 and +0.23 eV at −5. HSE06 wasn't run in that cell, and its energies at those charges are given the same changes. A still larger cell might move a level by up to as much again, either way. Any other charge takes the change of the nearest one that was repeated without a trapped carrier. Where its own electron is spread and not trapped, that state takes the change of the one without it.", "As the Fermi level rises through the gap, the defect's charge seems to go from +1 to −1, then −2, then −3, then −4, then −5. (+1/−1) isn't settled, and came out 5.26 eV above the valence-band top and 0.84 eV below the conduction-band bottom. It takes more than one electron at once, but there the charge 0 lies 0.07 eV higher, so near that a negative U isn't shown. (−1/−2) isn't settled, and came out 5.58 eV above the valence-band top and 0.52 eV below the conduction-band bottom. (−2/−3) isn't settled, and came out 5.68 eV above the valence-band top and 0.42 eV below the conduction-band bottom. (−3/−4) isn't settled, and came out 5.83 eV above the valence-band top and 0.26 eV below the conduction-band bottom. (−4/−5) isn't settled, and came out 5.99 eV above the valence-band top and 0.11 eV below the conduction-band bottom.", "Counting from the valence-band top, the study from r²SCAN's energies, in HSE06's gap of 6.08 eV on r²SCAN's structure, has (+1/−1) at 5.15 eV; (−1/−2) at 5.44 eV; (−2/−3) at 5.60 eV; (−3/−4) at 5.67 eV; (−4/−5) at 5.86 eV. Not all of that study's levels are settled.", "At a charge of +1, it has 3 Hf at 2.43 to 2.57 Å and 6 O at 2.59 to 2.92 Å, where O had 3 Hf at 2.03 to 2.14 Å and 6 O at 2.52 to 2.98 Å, and lies 0.3 Å off the site. At a charge of −1, it has 3 Hf at 2.46 to 2.59 Å and 7 O at 2.65 to 2.99 Å, where O had 3 Hf at 2.03 to 2.14 Å and 7 O at 2.52 to 2.98 Å, and lies 0.3 Å off the site. At a charge of −2, with one unpaired electron and 59% of the atoms' spin on two Hf, it has 3 Hf at 2.48 to 2.59 Å and 7 O at 2.67 to 2.99 Å, where O had 3 Hf at 2.03 to 2.14 Å and 7 O at 2.52 to 2.98 Å, and lies 0.3 Å off the site. At a charge of −3, it has 3 Hf at 2.48 to 2.63 Å and 7 O at 2.65 to 2.98 Å, where O had 3 Hf at 2.03 to 2.14 Å and 7 O at 2.52 to 2.98 Å, and lies 0.3 Å off the site. At a charge of −4, with one unpaired electron and 61% of the atoms' spin on two Hf, it has 3 Hf at 2.49 to 2.64 Å and 8 O at 2.67 to 3.03 Å, where O had 3 Hf at 2.03 to 2.14 Å and 8 O at 2.52 to 2.98 Å, and lies 0.3 Å off the site.", "The defect's own relaxation in HSE06 gained 0.02 eV at +1, 0.02 eV at 0, 0.02 eV at −1, 0.05 eV at −2, 0.03 eV at −3, 0.04 eV at −4 and 0.06 eV at −5.", "The following capture's numbers are only for information, and aren't settled, since one of its two states isn't counted as stable. At a charge of −1 the defect can capture a hole from the valence-band top, which frees 5.19 eV. Of that relaxation, 0.23 eV is the correction for the cell's size, mostly for the ions' polarisation beyond it. The motion and its forces are only those within the cell. By the forces that set off that motion, the phonons' mean energy is 50 meV, and so the Huang–Rhys factor is 23. That makes the band 0.56 eV wide at half its height in the cold, and 0.65 eV at 300 K. The two states' parabolas cross 3.6 eV up, which is the classical barrier to capture without light. Any error in HSE06's gap passes into these energies. This capture is at the level (0/−1), 5.19 eV above the valence-band top and 0.90 eV below the conduction-band bottom. That isn't among the levels above, since the state at a charge of 0 misses being stable by 0.07 eV where it comes nearest. In that state, with one unpaired electron and 63% of the atoms' spin on three Hf, it has 3 Hf at 2.44 to 2.58 Å and 6 O at 2.62 to 2.91 Å, where O had 3 Hf at 2.03 to 2.14 Å and 6 O at 2.52 to 2.98 Å, and lies 0.3 Å off the site.", "That near the conduction-band bottom, and at so high a charge, (−3/−4) and (−4/−5) may not lie in the gap at all, given the error of the correction for the cell's size. At a charge of −5 the correction for the cell's size is 1.7 eV. It takes the charge as a point, and hasn't been tested here at so high a charge, so what rests on that state is less sure than usual.", "HSE06 often makes so wide a gap too narrow, by a few tenths of an eV or, in the widest, by over 2 eV, so levels may lie further from one edge or both than is given, and one just inside the true gap may be missed."], "on DD-RSH-CAM": ["Our DFT code then relaxed the perfect cell and eight of the defect's structures in DD-RSH-CAM, on the same lattice. The perfect cell's atoms moved by up to 0.01 Å, which gained 0.03 eV, and the defect's structures were given the same moves beforehand. The valence-band top and the gap of 7.12 eV are DD-RSH-CAM's by our DFT code for the crystal's own cell, whose atoms were relaxed likewise, but on a k-mesh and with its symmetry kept. That widened the gap by 0.03 eV. DD-RSH-CAM's share of exact exchange falls from 100% at short range to 21% at long range, which is the inverse of the crystal's electronic permittivity, and is half way between at 0.3 Å. Where a band edge is made of d levels whose shell isn't full, DD-RSH-CAM's gap can be far too wide: by 1 to 3 eV in the monoxides from MnO to NiO (Liu et al., 2020, J. Phys.: Condens. Matter 32, 015502). In our tests it is 0.7 eV too wide in TiO₂, whose shell is empty, and in LiCoO₂, whose cobalt has no moment, it is 6.5 eV where HSE06 gives 4.2.", "The study in r²SCAN has these doubts. At a charge of −1, but for the move of the conduction-band bottom to HSE06's, electrons are bound hardly more deeply than in the perfect crystal, if at all, and may lie on the host. So that charge isn't counted. A charge more negative than −1 would be unusual for this defect, and isn't counted. Its last electrons may be trapped on the host's atoms beside it. Whether a charge more negative than +1 is stable isn't known, since that turns on an energy that this method can't give. The hybrid started only from its structures, so a level beside a charge of −1 and −2 isn't settled here either.", "At each structure's end our DFT code searched for a lower electronic state, with the net spin free. The atoms were held in that search, so it can miss a state that is lower only once they have moved. For the states that count it found none more than 0.03 eV lower.", "With r²SCAN, VASP also relaxed the states that are stable or nearly so in a larger supercell, of 192 atoms whose images lie 14.3 Å apart, and corrected them likewise. That changed their energies by +0.03 eV at +1, −0.02 eV at 0, +0.16 eV at −1, +0.10 eV at −2, +0.29 eV at −3, +0.23 eV at −4 and +0.23 eV at −5. DD-RSH-CAM wasn't run in that cell, and its energies at those charges are given the same changes. A still larger cell might move a level by up to as much again, either way. Any other charge takes the change of the nearest one that was repeated without a trapped carrier. Where its own electron is spread and not trapped, that state takes the change of the one without it.", "As the Fermi level rises through the gap, the defect's charge seems to go from +1 to −1, then −2, then −3, then −4, then −5. (+1/−1) isn't settled, and came out 5.93 eV above the valence-band top and 1.19 eV below the conduction-band bottom. It takes more than one electron at once, but there the charge 0 lies 0.08 eV higher, so near that a negative U isn't shown. (−1/−2) isn't settled, and came out 6.28 eV above the valence-band top and 0.84 eV below the conduction-band bottom. (−2/−3) isn't settled, and came out 6.33 eV above the valence-band top and 0.79 eV below the conduction-band bottom. (−3/−4) isn't settled, and came out 6.55 eV above the valence-band top and 0.58 eV below the conduction-band bottom. (−4/−5) isn't settled, and came out 6.70 eV above the valence-band top and 0.42 eV below the conduction-band bottom.", "Counting from the valence-band top, the study from r²SCAN's energies, in HSE06's gap of 6.1 eV, has (+1/−1) at 5.15 eV; (−1/−2) at 5.44 eV; (−2/−3) at 5.60 eV; (−3/−4) at 5.67 eV; (−4/−5) at 5.86 eV. That puts (+1/−1) 0.93 eV, (−1/−2) 0.64 eV, (−2/−3) 0.48 eV, (−3/−4) 0.42 eV and (−4/−5) 0.23 eV below HSE06's conduction-band bottom. Not all of that study's levels are settled.", "At a charge of +1, it has 3 Hf at 2.43 to 2.56 Å and 7 O at 2.59 to 2.97 Å, where O had 3 Hf at 2.03 to 2.14 Å and 7 O at 2.52 to 3.12 Å, and lies 0.3 Å off the site. At a charge of −1, it has 3 Hf at 2.47 to 2.59 Å and 7 O at 2.64 to 3.00 Å, where O had 3 Hf at 2.03 to 2.14 Å and 7 O at 2.52 to 2.98 Å, and lies 0.3 Å off the site. At a charge of −2, with one unpaired electron and 61% of the atoms' spin on two Hf, it has 3 Hf at 2.49 to 2.59 Å and 7 O at 2.67 to 2.99 Å, where O had 3 Hf at 2.03 to 2.14 Å and 7 O at 2.52 to 2.98 Å, and lies 0.3 Å off the site. At a charge of −3, it has 3 Hf at 2.48 to 2.63 Å and 7 O at 2.64 to 2.99 Å, where O had 3 Hf at 2.03 to 2.14 Å and 7 O at 2.52 to 2.98 Å, and lies 0.3 Å off the site. At a charge of −4, with one unpaired electron and 62% of the atoms' spin on two Hf, it has 3 Hf at 2.48 to 2.64 Å and 8 O at 2.67 to 3.03 Å, where O had 3 Hf at 2.03 to 2.14 Å and 8 O at 2.52 to 2.98 Å, and lies 0.3 Å off the site.", "The defect's own relaxation in DD-RSH-CAM gained 0.01 eV at +1, 0.01 eV at 0, 0.02 eV at −1, 0.06 eV at −2, 0.02 eV at −3, 0.05 eV at −4 and 0.06 eV at −5.", "The following capture's numbers are only for information, and aren't settled, since one of its two states isn't counted as stable. At a charge of −1 the defect can capture a hole from the valence-band top, which frees 5.85 eV. Of that relaxation, 0.23 eV is the correction for the cell's size, mostly for the ions' polarisation beyond it. The motion and its forces are only those within the cell. By the forces that set off that motion, the phonons' mean energy is 53 meV, and so the Huang–Rhys factor is 22. That makes the band 0.58 eV wide at half its height in the cold, and 0.66 eV at 300 K. The two states' parabolas cross 4.9 eV up, which is the classical barrier to capture without light. Any error in DD-RSH-CAM's gap passes into these energies. This capture is at the level (0/−1), 5.85 eV above the valence-band top and 1.27 eV below the conduction-band bottom. That isn't among the levels above, since the state at a charge of 0 misses being stable by 0.08 eV where it comes nearest. In that state, with one unpaired electron and 62% of the atoms' spin on three Hf, it has 3 Hf at 2.44 to 2.57 Å and 6 O at 2.62 to 2.91 Å, where O had 3 Hf at 2.03 to 2.14 Å and 6 O at 2.52 to 2.98 Å, and lies 0.3 Å off the site.", "At a charge of −5 the correction for the cell's size is 1.7 eV. It takes the charge as a point, and hasn't been tested here at so high a charge, so what rests on that state is less sure than usual."]}, "run_times": ["HSE06 single point, with a search for lower states, in our DFT code, 2 runs (96 atoms): 877 to 1,854 s each on 8 vCPUs (AMD EPYC, Intel Xeon).", "HSE06 relaxation, with a search for lower states, in our DFT code, 9 runs (96 atoms): 593 to 5,345 s each on 8 vCPUs (AMD EPYC, Intel Xeon).", "HSE06 band edges of the host in our DFT code (12 atoms): 23 s on 16 vCPUs (AMD EPYC).", "HSE06 relaxation of the host's own cell in our DFT code (12 atoms): 108 s on 8 vCPUs (Intel Xeon).", "HSE06 band edges of the host in our DFT code (12 atoms): 85 s on 8 vCPUs (Intel Xeon).", "DD-RSH-CAM single point, with a search for lower states, in our DFT code, 2 runs (96 atoms): 1,168 to 1,573 s each on 8 vCPUs (AMD EPYC).", "DD-RSH-CAM relaxation, with a search for lower states, in our DFT code, 9 runs (96 atoms): 1,048 to 9,436 s each on 8 vCPUs (AMD EPYC, Intel Xeon).", "DD-RSH-CAM band edges of the host in our DFT code (12 atoms): 36 s on 16 vCPUs (AMD EPYC).", "DD-RSH-CAM relaxation of the host's own cell in our DFT code (12 atoms): 129 s on 8 vCPUs (AMD EPYC).", "DD-RSH-CAM band edges of the host in our DFT code (12 atoms): 186 s on 8 vCPUs (Intel Xeon).", "HSE06 single point of a reference in our DFT code, 2 runs (2 to 4 atoms): 10 to 15 s each on 8 vCPUs (AMD EPYC).", "r²SCAN single point, with a search for lower states, in our DFT code, 7 runs (96 atoms): 87 to 705 s each on 8 vCPUs (AMD EPYC, Intel Xeon).", "r²SCAN single point of a reference in our DFT code, 2 runs (2 to 4 atoms): 4 to 9 s each on 8 vCPUs (AMD EPYC, Intel Xeon)."]}